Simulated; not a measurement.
{"formula": "YFeCoSi2", "space_group": "I-4m2", "property": "orbital make-up of the electronic states", "method": {"name": "r²SCAN, with Löwdin's projections of the states", "program": "our DFT code", "known_error": "In our tests on 61 crystals, our DFT code and VASP agreed within 0.05 eV on a centre and 1 point on a share nine times in ten, but another choice of orbitals often changes a share by 10 to 60% of itself, and typically moves a centre by 0.1 eV, or by 0.3 for an early metal's d and 0.7 for a metal's p."}, "notes": ["Our DFT code projects the states on free atoms' orbitals, made orthogonal by Löwdin's method, and our own script averages over energy, so counts and shares are approximate.", "A shell's centre is the mean energy of the middle 80% of its filled states, over all its element's atoms, and its marks are the means around their 10% and 90% points. Its count includes its share of the bonds, so a formally empty shell has one too.", "Energies are from the Fermi level, and states are counted down to −12 eV, or −17 for Y 4d and Si 3p. A shell may have gaps between its marks, so its centre is a mean and needn't be a level. Weight in a distant band can pull a mark far out, and the centre too.", "Densities of states are of both spins, and are converged to about 5%, except beside narrow peaks and in dips. Those at the Fermi level are averaged over about 0.1 eV, so beside a steep edge they take in its tail.", "The rest of the states lies in shells that aren't named, such as most elements' outer s, or in no orbital, as between the atoms. Most metals' empty p shells aren't projected on, so their neighbours' counts and shares take in part of that weight.", "The d shell of Y is wide enough to take in part of the neighbours' states, so its weight in the filled states and at the Fermi level can be too high.", "The remaining notes are on the crystal's structure and ground state.", "r²SCAN puts the magnetic metals Cr, Fe and Co too low in energy beside many of their compounds, so one that has been made can seem unstable, most of all where that element is among its competing phases."], "caution": "The crystal's structure or ground state is in some doubt; see the notes after the results.", "structure": {"cell": {"a": 3.921, "c": 9.548}, "sites": [["Y", "2a", 0, 0, 0], ["Fe", "2c", 0, 0.5, 0.25], ["Co", "2d", 0, 0.5, 0.75], ["Si", "4e", 0, 0, 0.3669]], "relaxed_in": "r²SCAN", "starting_structure": "a calculated one from the Open Quantum Materials Database"}, "values": {"filled_shells": {"Y 4d": {"electrons_per_atom": 2.2, "centre_eV": -2.85, "lower_mark_eV": -8.0, "upper_mark_eV": -0.4}, "Fe 3d": {"electrons_per_atom": 7.1, "centre_eV": -1.73, "lower_mark_eV": -3.7, "upper_mark_eV": -0.5}, "Co 3d": {"electrons_per_atom": 8.0, "centre_eV": -2.0, "lower_mark_eV": -3.8, "upper_mark_eV": -0.8}, "Si 3p": {"electrons_per_atom": 3.0, "centre_eV": -3.51, "lower_mark_eV": -6.1, "upper_mark_eV": -1.5}}, "states_at_the_fermi_level_per_eV_per_atom": 0.42, "mean_states_per_eV_per_atom_in_ranges_from_the_fermi_level": {"−1.5 to 0 eV": 1.06, "−0.3 to 0 eV": 0.56, "0 to 0.3 eV": 0.38, "0 to 1.5 eV": 0.56}, "shares_at_the_fermi_level_percent": {"Fe 3d": 36, "Y 4d": 21, "Co 3d": 20, "Si 3p": 13, "the rest": 11}, "states_at_the_fermi_level_per_eV_per_atom_of_its_element": {"Y 4d": 0.43, "Fe 3d": 0.75, "Co 3d": 0.41, "Si 3p": 0.13}}, "ground_state": {"method": "r²SCAN", "program": "our DFT code", "energy_above_hull_meV_per_atom": 19, "magnetic_order": "ferrimagnetic"}, "notes_on_the_results": {"notes": ["Within 1.5 eV of the Fermi level the density of states, per eV and atom and averaged over about 0.1 eV, is highest (1.66) at −1.35 eV. It stays above half of that from −2.08 to −0.48 eV, which reaches beyond those 1.5 eV. Within 1.5 eV of the Fermi level it is lowest (0.36) at +0.35 eV.", "The remaining notes are on the crystal's structure and ground state.", "DFT often gives a metal weak moments that the real one lacks, so this one's may not be real."]}, "run_times": {"this_property": ["Our DFT code, r²SCAN single point with density of states (5 atoms, 10×10×10 k-mesh, 18×18×18 k-mesh for the density of states, spin-polarised): 39 s on 16 vCPUs (AMD EPYC)."]}}